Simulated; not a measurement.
{"formula": "ZrPoO", "space_group": "P4/nmm", "property": "electric field gradients and quadrupole couplings", "method": {"name": "r²SCAN+rVV10", "program": "dft", "known_error": "In our tests on 74 crystals, 83 quadrupole couplings of various elements lay typically 10% from the measured ones, and within 25% four times in five, though small ones can be far off."}, "notes": ["The gradients are for atoms at rest. Vzz is the tensor's principal value of largest size. A coupling is the size of eQVzz/h, for the isotope's tabulated quadrupole moment Q (Stone, IAEA, INDC(NDS)-0833, 2021).", "Spin–orbit coupling is left out, which can move the gradients at and beside Po. In our tests it moved some heavy elements' by next to nothing, and Bi's in Bi₂Se₃ by over half.", "We haven't compared a gradient at Po with measurement, so the known error doesn't cover it.", "The remaining notes are on the crystal's structure and ground state.", "Nearly all the compounds of Po from which the hull is built are copies of like elements' compounds, so a missing competing phase is likelier than usual.", "Without spin–orbit coupling, the gap in r²SCAN+rVV10 of a compound of Pb, Bi or Po can be far wider than the real one, as it is in PbTe and Bi₂Te₃.", "With spin–orbit coupling a gap in r²SCAN+rVV10 is usually too narrow, so it needn't be nearer the real one than the gap without."], "values": {"sites": {"Zr": {"Vzz_1e21_V_per_m2": 6.17, "asymmetry": 0.0, "isotope": "91Zr", "quadrupole_coupling_size_MHz": 26.3, "highest_NQR_line_MHz": 7.88}, "Po": {"Vzz_1e21_V_per_m2": -19.8, "asymmetry": 0.0}, "O": {"Vzz_1e21_V_per_m2": 2.08, "asymmetry": 0.0, "Vzz_axis": "along c", "isotope": "17O", "quadrupole_coupling_size_MHz": 1.29, "highest_NQR_line_MHz": 0.386}}}, "structure": {"origin_choice": 2, "cell": {"a": 3.694, "c": 9.264}, "sites": [["Zr", "2c", 0.25, 0.25, 0.1263], ["Po", "2c", 0.25, 0.25, 0.6821], ["O", "2a", 0.75, 0.25, 0]], "relaxed_in": "r²SCAN+rVV10", "starting_structure": "a guess, made by putting other elements into another crystal's structure, with its cell estimated from like compounds, by learned potentials and a fit to DFT's volumes"}, "ground_state": {"method": "r²SCAN+rVV10", "program": "dft", "energy_above_hull_meV_per_atom": 24, "magnetic_order": "none"}, "notes_on_the_results": {"notes": ["By Löwdin's projections, O's p orbital along the axis of Vzz holds 1.64 electrons, and the two across it 1.67 each on average. These counts move charge from anions to cations, so they compare only between sites with like neighbours, and to about 0.03 electron. In our tests an imbalance of under 0.2 electron followed the gradient poorly.", "The remaining notes are on the crystal's structure and ground state.", "Spin–orbit coupling takes the ground state's density of states at the Fermi level from 0.00 to 0.16 per eV per atom."]}, "run_times": {"this_property": ["r²SCAN+rVV10 single point with electric field gradients (6 atoms, 294 k-points): 13 s on 4 vCPUs (Intel Xeon).", "r²SCAN+rVV10 single point (6 atoms, 294 k-points): 14 s on 4 vCPUs (Intel Xeon).", "Together these used 1.8 vCPU-minutes."]}}